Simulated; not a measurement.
{"formula": "CdZn2S3", "space_group": "Cc", "property": "point defect", "of": {"defect": "Cd on Zn's site", "site": ["Zn", "4a", 0.0017, 0.2547, 0.5038]}, "method": {"name": "HSE06 supercell at one k-point, with the atoms held where r²SCAN left them after a search in PBEsol, and corrected for its size", "program": "VASP 6.6.1, with our DFT code for the band gap and the permittivities, and pydefect 0.10.1 for the correction", "known_error": "This sort of defect wasn't checked systematically, but donors' levels deeper than 0.1 eV were 0.3 eV from measured ones on average, and anion vacancies' 0.5 eV."}, "notes": ["VASP then ran HSE06 on one of the defect's structures and on the perfect cell, with the atoms held. Those are the states that were stable in r²SCAN or might become so, and the hybrid hasn't tested any other charge. The valence-band top is the perfect cell's highest level, moved by r²SCAN's step from its k-point to the true top, and the gap of 2.8 eV is HSE06's by our DFT code.", "An electron that might trap itself beside it wasn't sought. Only the nearest neighbours are listed, so longer bonds may be left out.", "The remaining notes are on the crystal's structure and ground state.", "The gap in r²SCAN is typically 20 to 30% too narrow, by our tests."], "caution": "Some of these results are doubtful; see the notes after them.", "values": {"host_band_gap_eV": 2.82, "stable_charges": [0], "transition_levels": []}, "structure": {"cell": {"a": 6.787, "b": 11.804, "c": 6.76, "beta": 109.08}, "sites": [["Cd", "4a", 0, 0.0869, 0], ["Zn", "4a", 0.0004, 0.417, 0.0028], ["Zn", "4a", 0.0017, 0.2547, 0.5038], ["S", "4a", 0.1053, 0.4185, 0.3696], ["S", "4a", 0.1357, 0.2625, 0.8717], ["S", "4a", 0.1386, 0.0947, 0.3946]], "relaxed_in": "r²SCAN", "starting_structure": "a calculated one from the Alexandria database"}, "ground_state": {"method": "r²SCAN", "program": "our DFT code", "energy_above_hull_meV_per_atom": 10, "magnetic_order": "none"}, "notes_on_the_results": {"notes": ["Charges from +2 to −2 were calculated, in a supercell of 48 atoms whose images lie 10.3 Å apart. There, at one mean-value k-point, away from Γ, VASP relaxed 16 defect structures with PBEsol, and then, with r²SCAN, the best at each charge that the defect held. A relaxation stops, often at its first step in the second functional, once it is predicted to gain under 4 meV more in the first or 8 meV in the second, and that gain is counted. One that runs out of steps may have up to 50 meV left. The size correction (after Kumagai and Oba) uses a static permittivity of 8.8 to 8.9 by axis. Of two sites it is on the one that is lowest at a charge of 0, by 0.03 eV in PBEsol. Its other charges were started only there, and on another site its levels may differ.", "The defect is neutral at every Fermi level, with no level found in the gap. No positive state was found to be stable in the gap. No negative state was found to be stable in the gap.", "Counting from the valence-band top, the study from r²SCAN's energies, in the same gap, has no level in the gap.", "At a charge of 0, it has 4 S at 2.49 to 2.52 Å, where Zn had 4 S at 2.33 to 2.36 Å.", "HSE06 often makes so wide a gap too narrow, by a few tenths of an eV or, in the widest, by over 2 eV, so levels may lie further from one edge or both than is given, and one just inside the true gap may be missed."]}, "run_times": {"this_property": ["Our DFT code, r²SCAN single point (12 atoms, 36 k-points): 7 s on 4 vCPUs (AMD EPYC 9R45).", "Our DFT code, HSE06 single point (12 atoms, 36 k-points): 59 s on 16 vCPUs (AMD EPYC).", "Our DFT code, r²SCAN single point with band energies (12 atoms, 80 k-points, bands at 4 k-points): 21 s on 4 vCPUs (AMD EPYC).", "Our DFT code, r²SCAN DFPT Γ-point phonons, permittivity and Born charges with their ground state (12 atoms, 4×4×4 k-mesh, further k-points of its own for the field's response): 87 s on 16 vCPUs (AMD EPYC).", "pydefect, finite-size charge corrections, 13 runs: 2 to 3 s each on 4 vCPUs (AMD EPYC), summing to 27 s.", "Its runs, timed or not, include those on the perfect crystal, and the semilocal search for the defect's structures."]}}